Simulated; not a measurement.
{"formula": "Sr3Mg7Ag2", "space_group": "R-3m", "property": "optical response and colour of a metal", "method": {"name": "r²SCAN", "program": "dft", "known_error": "In our tests on 21 metals, its reflectance near 633 nm missed the measured one by 4 percentage points in the median, but by 19 to 28 in copper, TiN and AuAl₂, and in an earlier test by 38 in VN."}, "notes": ["The spectrum is that of independent particles, without local fields or spin–orbit coupling. The free electrons' damping isn't calculated, but taken as 0.1 eV. The transitions between bands are smeared by 0.1 eV, and their lifetimes, which would smooth peaks and dips, are left out.", "A reflectance is a flat surface's at normal incidence, and the colour is that of its mirror reflection in daylight. They and ε are means over polarisations. The film is free-standing and has that mean ε, and the sunlight is AM1.5G. The sphere is far smaller than the wavelength, and a value for a range is a mean over photon energy.", "The lowest plasmon is taken as the first energy at which ε₁ rises through zero with an ε₂ under 2, or under 5 if that zero is sharp. The strongest peak of energy loss can lie far higher. Over 8 eV ε₁ often grazes zero, so the plasmon can be many eV wide, and another zero could have counted. Its energy hasn't been tested against measurement."], "structure": {"cell": {"a": 6.304, "c": 29.152}, "sites": [["Sr", "3a", 0, 0, 0], ["Sr", "6c", 0, 0, 0.1445], ["Mg", "3b", 0, 0, 0.5], ["Mg", "18h", 0.1667, 0.8333, 0.2581], ["Ag", "6c", 0, 0, 0.3333]], "relaxed_in": "r²SCAN", "starting_structure": "a calculated one from the Alexandria database"}, "values": {"unscreened_plasma_energy_of_free_electrons_eV": 4.22, "least_unscreened_plasma_energy_over_polarisations_eV": 3.86, "polarisation_of_plasmon_and_onset": "along c", "lowest_plasmon_eV": 9.25, "interband_onset_eV": null, "reflectance_percent": {"450 nm": 64, "550 nm": 69, "633 nm": 78, "650 nm": 80}, "permittivity_at_633_nm": {"ε1": -12, "ε2": 6.3}, "interband_ε2": {"0.5 eV": 93, "0.75 eV": 47, "1 eV": 35, "1.25 eV": 17, "1.5 eV": 11, "2 eV": 6.0, "3 eV": 4.9, "5 eV": 2.0}, "plasmonic_quality_−ε1/ε2_at_633_nm": 1.9, "colour_CIELAB": {"L*": 87, "a*": 4, "b*": 5, "C*": 7}, "sunlight_absorbed_by_an_opaque_piece_percent": 22, "daylight_through_a_10_nm_film_percent": 46, "width_of_hyperbolic_range_eV": 0.0, "absorption_of_a_small_sphere_in_water_um2_per_um3": {"400 to 700 nm": 32, "700 to 1350 nm": 2.8}, "mean_interband_ε2_from_800_to_2500_nm": 36}, "ground_state": {"method": "r²SCAN", "program": "dft", "energy_above_hull_meV_per_atom": 28, "magnetic_order": "none"}, "notes_on_the_results": {"notes": ["The free electrons' plasma energy is 4.22 eV (3.9 across c and 4.8 along c). The plasmon is given for light polarised along c, where the crystal conducts best. With the transitions between bands, the lowest plasmon lies at 9.25 eV, where that polarisation's ε₁ rises through zero and ε₂, with the free electrons' part, is 0.38.", "For light polarised along c, the ε₂ of the transitions between bands is already over 1 at 0.3 eV, the lowest energy that is looked at, so no onset is given. A clear window, in which it stays under 1 just above the plasmon, is looked for only where the plasmon lies under 5 eV.", "At 633 nm, depending on the polarisation, it reflects 77% across c and 82% along c, a contrast of 5 points.", "Between 0.5 and 5 eV, a small sphere of it in water absorbs with its most prominent peak at 4.52 eV, where its cross-section for each volume is 187 μm² per μm³ and ε is −2.7 + 2.1i for the polarisation that absorbs most. The sphere's plasmon needs ε₁ near −3.5 and a small ε₂."]}, "run_times": {"this_property": ["r²SCAN single point with independent-particle optics (12 atoms, 196 k-points, 176 bands, k·p interpolation between the k-points): 98 s on 4 vCPUs (AMD EPYC)."]}}